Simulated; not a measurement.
{"material": "amorphous Y₂Zr₂O₇ on Ge", "family": "amorphous insulators on silicon, germanium and other cubic channels", "design": {"channel": "Ge", "host": "Zr", "guest": "Y", "share": 0.5, "nitrogen": 0}, "what": "one periodic stack of amorphous Y₂Zr₂O₇ and Ge(001), with two interfaces", "formula": "Y22Zr22Ge88O93", "method": "A stack is periodic, with two abrupt interfaces on Ge(001), and has no native oxide, interlayer, hydrogen or fixed charge. The insulator has just enough extra anions to take the electrons of the faces' cut bonds. The insulator was melted and quenched between the faces by the learned potential PET-MAD, with every mass set to 25 u, under restraints that keep the channel whole, its back bonds free of anions, the anions apart and the film unpolarised. Then r²SCAN relaxed it for up to about eight steps at one k-point, with the channel's inner planes held, and lined up the two sides by the potentials at their atoms. The insulator's edges are medians over 6 cells of the glass alone, which PET-MAD quenched and r²SCAN relaxed. They are from PBE0 with 1/ε∞ of exact exchange, in one snapshot of PET-MAD's zero-point and 300 K vibrations. The channel's edges are HSE06's at r²SCAN's lattice, with the valence edge raised as spin–orbit coupling raises r²SCAN's. The code is our DFT code, but for the channel's lattice and spin–orbit shift and the glass's ε∞, which are VASP's.", "check_against_measurements": {"summary": "This method failed its check, against internal photoemission from one group on 12 channels and photoemission from seven groups on silicon. Between channels, a change in the insulator's conduction edge over the channel's valence edge was 0.68 eV off (root mean square), where 0.5 was allowed and predicting no change gives 0.70. A change of insulator was 0.69 eV off for electrons, against 0.64, and 0.87 for holes, against 0.92. Without silica, both were about twice as far off as predicting no change. Against internal photoemission, the conduction edges of insulators other than silica lay 0.5 eV too low on silicon, on average, and 0.5 eV too high on germanium. Barriers for holes were 0.7 eV too high on average, and Al₂O₃'s and HfO₂'s on silicon 0.9 to 2.3 eV too high. Nine of the alloy channels weren't compared, SiGe among them. The channel's gap, which the barrier for electrons subtracts, is unchecked, as are the density, the permittivity and the bonds.", "properties": {}}, "caveats": ["The potential feels no long-range field, and it sets where the ions near the interface end up, and so the interface's dipole. Melting eight pairs again in r²SCAN moved their mean barriers by up to 0.7 eV, and the standard errors leave that out.", "A stack has a gap if r²SCAN gives it over 0.3 eV at its one k-point. The others are averaged in, and the mean is unsound if they are the majority.", "By our own rule, a cell is partly crystallised if its cations' strongest Bragg peak is over half a perfect crystal's. Glassy ones have 0.15 to 0.4 of it, and some lie between.", "The hybrid's gaps of these glasses can miss those of real films by about 2 eV either way. Silica's is 9.9 eV against a measured 8.9 (Afanas'ev and Stesmans, 2000)."], "this_stack": {"electron_barrier_ev": 2.521, "hole_barrier_ev": 2.588, "r2scan_gap_at_one_k_point_ev": 0.764}, "mean_of_all_stacks": {"electron_barrier_ev": 2.474, "hole_barrier_ev": 2.634, "percent_with_a_gap": 100.0}, "partly_crystallised": false, "strongest_bragg_peak_of_the_cations": 0.396, "mean_atom_of_the_channel_faces": {"bonds_to_insulator_anions": 2.062, "bonds_to_insulator_cations": 0.0, "bonds_along_the_face": 0.0, "share_with_under_four_bonds": 0.0}, "largest_force_left_ev_angstrom": 0.052, "quench_ps": 13.8, "structure_from_learned_potential": {"lattice_angstrom": [[11.361, 0.0, 0.0], [0.0, 11.361, 0.0], [0.0, 0.0, 30.791]], "sites_fractional": [["Ge", 0.9918, 0.9754, 0.4652], ["Ge", 0.2781, 0.2436, 0.4613], ["Ge", 0.979, 0.4765, 0.463], ["Ge", 0.3167, 0.7767, 0.485], ["Ge", 0.4909, 0.9844, 0.4643], ["Ge", 0.7823, 0.2562, 0.4532], ["Ge", 0.5038, 0.4545, 0.4591], ["Ge", 0.7704, 0.7715, 0.4653], ["Ge", 0.1283, 0.3668, 0.4195], ["Ge", 0.3862, 0.1138, 0.4125], ["Ge", 0.1453, 0.8552, 0.4243], ["Ge", 0.3775, 0.623, 0.425], ["Ge", 0.6355, 0.3596, 0.409], ["Ge", 0.891, 0.1101, 0.4127], ["Ge", 0.6243, 0.869, 0.4177], ["Ge", 0.8807, 0.6289, 0.418], ["Ge", 0.0052, 0.2487, 0.3693], ["Ge", 0.2443, 0.9943, 0.3715], ["Ge", 0.0072, 0.7546, 0.3719], ["Ge", 0.2506, 0.5015, 0.3734], ["Ge", 0.4991, 0.2459, 0.3665], ["Ge", 0.7469, 0.9978, 0.3701], ["Ge", 0.4977, 0.7436, 0.372], ["Ge", 0.753, 0.5054, 0.3699], ["Ge", 0.125, 0.125, 0.3228], ["Ge", 0.375, 0.375, 0.3228], ["Ge", 0.125, 0.625, 0.3228], ["Ge", 0.375, 0.875, 0.3228], ["Ge", 0.625, 0.125, 0.3228], ["Ge", 0.875, 0.375, 0.3228], ["Ge", 0.625, 0.625, 0.3228], ["Ge", 0.875, 0.875, 0.3228], ["Ge", 0.0, 0.0, 0.2767], ["Ge", 0.25, 0.25, 0.2767], ["Ge", 0.0, 0.5, 0.2767], ["Ge", 0.25, 0.75, 0.2767], ["Ge", 0.5, 0.0, 0.2767], ["Ge", 0.75, 0.25, 0.2767], ["Ge", 0.5, 0.5, 0.2767], ["Ge", 0.75, 0.75, 0.2767], ["Ge", 0.125, 0.375, 0.2306], ["Ge", 0.375, 0.125, 0.2306], ["Ge", 0.125, 0.875, 0.2306], ["Ge", 0.375, 0.625, 0.2306], ["Ge", 0.625, 0.375, 0.2306], ["Ge", 0.875, 0.125, 0.2306], ["Ge", 0.625, 0.875, 0.2306], ["Ge", 0.875, 0.625, 0.2306], ["Ge", 0.0, 0.25, 0.1845], ["Ge", 0.25, 0.0, 0.1845], ["Ge", 0.0, 0.75, 0.1845], ["Ge", 0.25, 0.5, 0.1845], ["Ge", 0.5, 0.25, 0.1845], ["Ge", 0.75, 0.0, 0.1845], ["Ge", 0.5, 0.75, 0.1845], ["Ge", 0.75, 0.5, 0.1845], ["Ge", 0.125, 0.125, 0.1384], ["Ge", 0.375, 0.375, 0.1384], ["Ge", 0.125, 0.625, 0.1384], ["Ge", 0.375, 0.875, 0.1384], ["Ge", 0.625, 0.125, 0.1384], ["Ge", 0.875, 0.375, 0.1384], ["Ge", 0.625, 0.625, 0.1384], ["Ge", 0.875, 0.875, 0.1384], ["Ge", 0.0019, 0.9985, 0.0904], ["Ge", 0.2535, 0.2485, 0.0873], ["Ge", 0.0039, 0.497, 0.0913], ["Ge", 0.2455, 0.7525, 0.094], ["Ge", 0.5014, 0.004, 0.0908], ["Ge", 0.7516, 0.2488, 0.0939], ["Ge", 0.5007, 0.4993, 0.0932], ["Ge", 0.7509, 0.7535, 0.0899], ["Ge", 0.1238, 0.3736, 0.041], ["Ge", 0.392, 0.1314, 0.0391], ["Ge", 0.1286, 0.8722, 0.0439], ["Ge", 0.3719, 0.6271, 0.0517], ["Ge", 0.6295, 0.3766, 0.0491], ["Ge", 0.8738, 0.1261, 0.047], ["Ge", 0.6278, 0.8842, 0.0438], ["Ge", 0.8849, 0.6297, 0.0462], ["Ge", 0.9623, 0.2732, 0.9981], ["Ge", 0.2723, 0.9834, 0.0006], ["Ge", 0.0301, 0.7215, 0.9954], ["Ge", 0.25, 0.5163, 0.0017], ["Ge", 0.5507, 0.2449, 0.9931], ["Ge", 0.7474, 0.0158, 0.9963], ["Ge", 0.4766, 0.7675, 0.0067], ["Ge", 0.762, 0.4973, 0.0044], ["O", 0.0646, 0.7078, 0.7446], ["O", 0.3627, 0.0166, 0.7024], ["O", 0.8643, 0.3926, 0.9803], ["O", 0.1883, 0.0509, 0.9618], ["Zr", 0.4905, 0.3043, 0.6385], ["Y", 0.5419, 0.5251, 0.92], ["Y", 0.5521, 0.031, 0.8371], ["Y", 0.8211, 0.0565, 0.5443], ["O", 0.8732, 0.0133, 0.7663], ["O", 0.6, 0.463, 0.5072], ["O", 0.0867, 0.2452, 0.6358], ["Zr", 0.9547, 0.8542, 0.7536], ["Zr", 0.3452, 0.3748, 0.5499], ["O", 0.9351, 0.285, 0.564], ["O", 0.4118, 0.1988, 0.8266], ["O", 0.1104, 0.5576, 0.6072], ["Zr", 0.2083, 0.6897, 0.7055], ["Y", 0.857, 0.8838, 0.8882], ["O", 0.9923, 0.799, 0.5856], ["O", 0.4692, 0.4638, 0.7838], ["O", 0.1471, 0.621, 0.9762], ["O", 0.7519, 0.9095, 0.583], ["O", 0.2258, 0.4288, 0.815], ["O", 0.8654, 0.8872, 0.4892], ["O", 0.5814, 0.0551, 0.7617], ["Zr", 0.203, 0.3993, 0.6407], ["O", 0.2082, 0.7265, 0.8269], ["O", 0.5415, 0.7271, 0.7794], ["O", 0.9018, 0.3972, 0.6397], ["O", 0.3087, 0.6494, 0.896], ["Y", 0.888, 0.5586, 0.908], ["O", 0.3923, 0.3509, 0.4805], ["O", 0.4899, 0.3712, 0.7046], ["O", 0.6315, 0.1907, 0.8651], ["O", 0.5112, 0.6988, 0.9572], ["O", 0.1184, 0.4088, 0.7037], ["O", 0.8291, 0.5302, 0.5712], ["O", 0.2615, 0.1959, 0.5168], ["O", 0.6431, 0.3134, 0.7848], ["Zr", 0.8938, 0.2089, 0.6377], ["O", 0.3442, 0.9371, 0.4866], ["O", 0.9071, 0.8579, 0.6914], ["Y", 0.2431, 0.4566, 0.8937], ["O", 0.375, 0.4432, 0.6134], ["O", 0.9295, 0.0681, 0.871], ["O", 0.6143, 0.8716, 0.6883], ["O", 0.0746, 0.5688, 0.8767], ["Zr", 0.6177, 0.4658, 0.7417], ["O", 0.8112, 0.7668, 0.7718], ["O", 0.3891, 0.5397, 0.5358], ["O", 0.1238, 0.0116, 0.6758], ["O", 0.3555, 0.7826, 0.6946], ["O", 0.7329, 0.1962, 0.5028], ["Zr", 0.9317, 0.4223, 0.7131], ["O", 0.6685, 0.1442, 0.9746], ["O", 0.9469, 0.4604, 0.7797], ["O", 0.2726, 0.6086, 0.7592], ["Y", 0.1005, 0.5747, 0.8003], ["O", 0.4641, 0.7569, 0.5057], ["O", 0.0887, 0.2119, 0.7807], ["O", 0.3069, 0.2772, 0.6682], ["O", 0.8105, 0.6872, 0.8689], ["O", 0.2598, 0.8744, 0.8922], ["Zr", 0.141, 0.7328, 0.8942], ["O", 0.5348, 0.6893, 0.8681], ["O", 0.7887, 0.7103, 0.6334], ["O", 0.4528, 0.9774, 0.6154], ["Zr", 0.8178, 0.7499, 0.5749], ["Y", 0.7459, 0.5197, 0.6398], ["Y", 0.4808, 0.8828, 0.7402], ["O", 0.2921, 0.2462, 0.7538], ["Y", 0.3926, 0.0526, 0.5543], ["O", 0.0366, 0.845, 0.8622], ["O", 0.9828, 0.7378, 0.9401], ["O", 0.7184, 0.7104, 0.5157], ["Y", 0.4543, 0.1692, 0.7292], ["O", 0.0322, 0.5171, 0.5144], ["O", 0.9607, 0.0596, 0.6025], ["Zr", 0.3035, 0.9335, 0.6479], ["Zr", 0.0059, 0.921, 0.6429], ["O", 0.6267, 0.3877, 0.6111], ["O", 0.2084, 0.7485, 0.5244], ["O", 0.0904, 0.9478, 0.7798], ["O", 0.185, 0.2786, 0.8847], ["O", 0.7124, 0.5422, 0.7914], ["O", 0.0062, 0.0643, 0.5123], ["O", 0.6612, 0.4217, 0.8715], ["O", 0.4378, 0.2382, 0.5774], ["Zr", 0.4254, 0.8041, 0.9085], ["Y", 0.7619, 0.1613, 0.7386], ["O", 0.5495, 0.0352, 0.5129], ["O", 0.8596, 0.3788, 0.4789], ["Zr", 0.2332, 0.2424, 0.8193], ["Y", 0.1381, 0.1903, 0.7077], ["Y", 0.7296, 0.3397, 0.5513], ["O", 0.1645, 0.0789, 0.8435], ["O", 0.8795, 0.3876, 0.8751], ["Y", 0.7415, 0.7364, 0.7036], ["O", 0.3326, 0.4582, 0.9592], ["Y", 0.0928, 0.1243, 0.9091], ["Y", 0.3182, 0.4291, 0.7366], ["O", 0.4246, 0.4515, 0.8691], ["O", 0.7453, 0.1746, 0.5933], ["Zr", 0.1643, 0.7193, 0.5863], ["O", 0.5025, 0.9464, 0.8966], ["O", 0.1792, 0.3591, 0.5723], ["O", 0.3254, 0.7559, 0.6082], ["O", 0.8544, 0.2277, 0.7991], ["Zr", 0.2184, 0.9106, 0.8258], ["O", 0.7244, 0.5555, 0.9532], ["O", 0.3699, 0.8656, 0.9787], ["O", 0.5854, 0.6415, 0.595], ["O", 0.2814, 0.5508, 0.6757], ["Zr", 0.9799, 0.0963, 0.8087], ["Y", 0.4444, 0.6351, 0.6434], ["Zr", 0.9887, 0.4515, 0.5732], ["O", 0.702, 0.8917, 0.8419], ["Y", 0.3987, 0.621, 0.8197], ["Zr", 0.8082, 0.3931, 0.8154], ["O", 0.5725, 0.3363, 0.9476], ["Y", 0.6441, 0.0073, 0.6385], ["O", 0.7986, 0.0865, 0.6722], ["O", 0.1415, 0.7965, 0.6511], ["O", 0.8544, 0.5719, 0.6985], ["Zr", 0.6853, 0.7243, 0.8216], ["Zr", 0.545, 0.6244, 0.5344], ["O", 0.751, 0.3652, 0.7151], ["O", 0.5587, 0.1651, 0.6686], ["Y", 0.1083, 0.1603, 0.5675], ["O", 0.6028, 0.5892, 0.6902], ["O", 0.2251, 0.012, 0.5925], ["O", 0.9418, 0.2353, 0.7049], ["O", 0.8082, 0.9442, 0.9529], ["O", 0.3816, 0.9278, 0.8044], ["Y", 0.747, 0.2673, 0.912], ["O", 0.9522, 0.209, 0.9469], ["Zr", 0.5323, 0.3311, 0.8367]]}, "structure_after_r2scan": {"lattice_angstrom": [[11.361, 0.0, 0.0], [0.0, 11.361, 0.0], [0.0, 0.0, 30.791]], "sites_fractional": [["Ge", 0.9869, 0.9766, 0.4634], ["Ge", 0.273, 0.2462, 0.459], ["Ge", 0.9739, 0.4777, 0.4612], ["Ge", 0.3147, 0.7724, 0.4833], ["Ge", 0.4837, 0.9847, 0.4622], ["Ge", 0.7767, 0.2568, 0.4513], ["Ge", 0.4989, 0.4549, 0.4578], ["Ge", 0.7662, 0.7722, 0.4632], ["Ge", 0.1241, 0.3688, 0.4187], ["Ge", 0.3799, 0.1146, 0.4113], ["Ge", 0.1411, 0.8531, 0.4236], ["Ge", 0.3779, 0.6237, 0.4244], ["Ge", 0.63, 0.36, 0.4081], ["Ge", 0.8875, 0.1119, 0.4117], ["Ge", 0.6196, 0.8699, 0.417], ["Ge", 0.8783, 0.6305, 0.4168], ["Ge", 0.0038, 0.2486, 0.3683], ["Ge", 0.2399, 0.9919, 0.3703], ["Ge", 0.0052, 0.7553, 0.3703], ["Ge", 0.2505, 0.5018, 0.3729], ["Ge", 0.4964, 0.2443, 0.3655], ["Ge", 0.7455, 0.9973, 0.3693], ["Ge", 0.4962, 0.743, 0.3708], ["Ge", 0.7512, 0.5044, 0.3692], ["Ge", 0.125, 0.125, 0.3228], ["Ge", 0.375, 0.375, 0.3228], ["Ge", 0.125, 0.625, 0.3228], ["Ge", 0.375, 0.875, 0.3228], ["Ge", 0.625, 0.125, 0.3228], ["Ge", 0.875, 0.375, 0.3228], ["Ge", 0.625, 0.625, 0.3228], ["Ge", 0.875, 0.875, 0.3228], ["Ge", 0.0, 0.0, 0.2767], ["Ge", 0.25, 0.25, 0.2767], ["Ge", 0.0, 0.5, 0.2767], ["Ge", 0.25, 0.75, 0.2767], ["Ge", 0.5, 0.0, 0.2767], ["Ge", 0.75, 0.25, 0.2767], ["Ge", 0.5, 0.5, 0.2767], ["Ge", 0.75, 0.75, 0.2767], ["Ge", 0.125, 0.375, 0.2306], ["Ge", 0.375, 0.125, 0.2306], ["Ge", 0.125, 0.875, 0.2306], ["Ge", 0.375, 0.625, 0.2306], ["Ge", 0.625, 0.375, 0.2306], ["Ge", 0.875, 0.125, 0.2306], ["Ge", 0.625, 0.875, 0.2306], ["Ge", 0.875, 0.625, 0.2306], ["Ge", 0.0, 0.25, 0.1845], ["Ge", 0.25, 0.0, 0.1845], ["Ge", 0.0, 0.75, 0.1845], ["Ge", 0.25, 0.5, 0.1845], ["Ge", 0.5, 0.25, 0.1845], ["Ge", 0.75, 0.0, 0.1845], ["Ge", 0.5, 0.75, 0.1845], ["Ge", 0.75, 0.5, 0.1845], ["Ge", 0.125, 0.125, 0.1384], ["Ge", 0.375, 0.375, 0.1384], ["Ge", 0.125, 0.625, 0.1384], ["Ge", 0.375, 0.875, 0.1384], ["Ge", 0.625, 0.125, 0.1384], ["Ge", 0.875, 0.375, 0.1384], ["Ge", 0.625, 0.625, 0.1384], ["Ge", 0.875, 0.875, 0.1384], ["Ge", 0.0011, 0.999, 0.0906], ["Ge", 0.2527, 0.249, 0.0877], ["Ge", 0.003, 0.4972, 0.0912], ["Ge", 0.2445, 0.7528, 0.0938], ["Ge", 0.5008, 0.0044, 0.0908], ["Ge", 0.7508, 0.2493, 0.0937], ["Ge", 0.4996, 0.5003, 0.0935], ["Ge", 0.7499, 0.7543, 0.0903], ["Ge", 0.1238, 0.3745, 0.0404], ["Ge", 0.389, 0.1306, 0.0388], ["Ge", 0.1269, 0.8727, 0.0433], ["Ge", 0.3715, 0.6277, 0.051], ["Ge", 0.628, 0.378, 0.0489], ["Ge", 0.873, 0.1263, 0.0465], ["Ge", 0.6261, 0.8838, 0.0431], ["Ge", 0.8818, 0.6289, 0.0459], ["Ge", 0.9606, 0.2735, 0.9976], ["Ge", 0.2695, 0.9841, 0.9998], ["Ge", 0.0279, 0.72, 0.9958], ["Ge", 0.2488, 0.5184, 0.0011], ["Ge", 0.5488, 0.2463, 0.9937], ["Ge", 0.7439, 0.0184, 0.9962], ["Ge", 0.4738, 0.7684, 0.0058], ["Ge", 0.7604, 0.4957, 0.0039], ["O", 0.0532, 0.7122, 0.7429], ["O", 0.3517, 0.0203, 0.7008], ["O", 0.8633, 0.3923, 0.9802], ["O", 0.1878, 0.0497, 0.9599], ["Zr", 0.4783, 0.3085, 0.6372], ["Y", 0.5314, 0.5231, 0.9193], ["Y", 0.5417, 0.0332, 0.8352], ["Y", 0.8136, 0.0594, 0.5426], ["O", 0.8629, 0.0195, 0.7639], ["O", 0.595, 0.4633, 0.5051], ["O", 0.0751, 0.2503, 0.6338], ["Zr", 0.9429, 0.8593, 0.7514], ["Zr", 0.3348, 0.3773, 0.548], ["O", 0.9246, 0.2887, 0.5615], ["O", 0.401, 0.2022, 0.8234], ["O", 0.1009, 0.5617, 0.6049], ["Zr", 0.1966, 0.694, 0.7039], ["Y", 0.8471, 0.8902, 0.8869], ["O", 0.9826, 0.8025, 0.5835], ["O", 0.4582, 0.4678, 0.7826], ["O", 0.1463, 0.6237, 0.9759], ["O", 0.7427, 0.9127, 0.5808], ["O", 0.2152, 0.4337, 0.8135], ["O", 0.8578, 0.8908, 0.4858], ["O", 0.5697, 0.0583, 0.7601], ["Zr", 0.1926, 0.404, 0.6389], ["O", 0.1941, 0.7297, 0.8265], ["O", 0.5318, 0.7316, 0.7782], ["O", 0.8897, 0.4004, 0.6376], ["O", 0.3022, 0.6513, 0.8941], ["Y", 0.8802, 0.5641, 0.9076], ["O", 0.3851, 0.3538, 0.4784], ["O", 0.4781, 0.3763, 0.703], ["O", 0.6204, 0.1926, 0.8634], ["O", 0.507, 0.699, 0.9561], ["O", 0.1065, 0.4144, 0.7017], ["O", 0.8179, 0.5331, 0.5694], ["O", 0.2524, 0.1984, 0.5142], ["O", 0.633, 0.318, 0.7829], ["Zr", 0.8825, 0.2129, 0.6361], ["O", 0.3373, 0.933, 0.4816], ["O", 0.8967, 0.8626, 0.6889], ["Y", 0.2331, 0.4583, 0.8926], ["O", 0.3634, 0.4474, 0.6112], ["O", 0.9187, 0.0735, 0.8696], ["O", 0.6021, 0.8745, 0.6859], ["O", 0.066, 0.5724, 0.876], ["Zr", 0.606, 0.4698, 0.7402], ["O", 0.8001, 0.7719, 0.7698], ["O", 0.3846, 0.5395, 0.5329], ["O", 0.1122, 0.0163, 0.6741], ["O", 0.3444, 0.7868, 0.6928], ["O", 0.7268, 0.1987, 0.501], ["Zr", 0.9203, 0.4265, 0.7113], ["O", 0.6646, 0.1463, 0.9744], ["O", 0.9352, 0.465, 0.778], ["O", 0.2613, 0.6142, 0.7578], ["Y", 0.0886, 0.5791, 0.7993], ["O", 0.4615, 0.7589, 0.5051], ["O", 0.0777, 0.2159, 0.779], ["O", 0.2947, 0.2815, 0.6662], ["O", 0.8042, 0.692, 0.8675], ["O", 0.2552, 0.8755, 0.8912], ["Zr", 0.1343, 0.7354, 0.8946], ["O", 0.5273, 0.6901, 0.8666], ["O", 0.7762, 0.7131, 0.6315], ["O", 0.4411, 0.9807, 0.6135], ["Zr", 0.8087, 0.7526, 0.5733], ["Y", 0.7335, 0.5226, 0.6381], ["Y", 0.4701, 0.886, 0.7385], ["O", 0.2797, 0.251, 0.7517], ["Y", 0.3823, 0.0551, 0.5527], ["O", 0.0319, 0.8551, 0.866], ["O", 0.9773, 0.7351, 0.941], ["O", 0.714, 0.7116, 0.5136], ["Y", 0.4419, 0.1725, 0.7278], ["O", 0.022, 0.5184, 0.5131], ["O", 0.9502, 0.0643, 0.6007], ["Zr", 0.2926, 0.9369, 0.6465], ["Zr", 0.9963, 0.9247, 0.6407], ["O", 0.615, 0.3894, 0.6093], ["O", 0.2041, 0.7472, 0.5221], ["O", 0.0759, 0.948, 0.7808], ["O", 0.1764, 0.2802, 0.8832], ["O", 0.7013, 0.547, 0.7902], ["O", 0.9987, 0.0651, 0.5108], ["O", 0.649, 0.422, 0.8702], ["O", 0.4251, 0.2403, 0.5761], ["Zr", 0.42, 0.8042, 0.9077], ["Y", 0.7502, 0.1659, 0.7372], ["O", 0.5375, 0.038, 0.511], ["O", 0.853, 0.3814, 0.4751], ["Zr", 0.222, 0.2464, 0.8175], ["Y", 0.1261, 0.1958, 0.7055], ["Y", 0.7202, 0.3413, 0.5499], ["O", 0.1551, 0.0832, 0.8415], ["O", 0.8682, 0.3937, 0.874], ["Y", 0.731, 0.7402, 0.7014], ["O", 0.3282, 0.4624, 0.9572], ["Y", 0.088, 0.1227, 0.908], ["Y", 0.3065, 0.4342, 0.7354], ["O", 0.4139, 0.4514, 0.8679], ["O", 0.7354, 0.1774, 0.5912], ["Zr", 0.1549, 0.7231, 0.5839], ["O", 0.4964, 0.9461, 0.8947], ["O", 0.1686, 0.362, 0.5701], ["O", 0.3155, 0.7585, 0.6062], ["O", 0.8438, 0.2332, 0.7977], ["Zr", 0.2072, 0.9129, 0.8259], ["O", 0.7174, 0.5487, 0.9523], ["O", 0.3674, 0.8665, 0.9779], ["O", 0.5752, 0.6419, 0.5939], ["O", 0.2708, 0.5548, 0.6742], ["Zr", 0.9685, 0.1013, 0.8074], ["Y", 0.4341, 0.64, 0.6424], ["Zr", 0.9778, 0.4547, 0.5721], ["O", 0.6934, 0.8954, 0.84], ["Y", 0.388, 0.6247, 0.8185], ["Zr", 0.7975, 0.3983, 0.8142], ["O", 0.5634, 0.3345, 0.9469], ["Y", 0.6332, 0.0111, 0.6366], ["O", 0.7855, 0.0923, 0.6705], ["O", 0.1325, 0.8013, 0.649], ["O", 0.8438, 0.5761, 0.6964], ["Zr", 0.6758, 0.727, 0.8203], ["Zr", 0.5406, 0.6248, 0.533], ["O", 0.7392, 0.3709, 0.7129], ["O", 0.5456, 0.1686, 0.6669], ["Y", 0.0979, 0.164, 0.5658], ["O", 0.5923, 0.5936, 0.6888], ["O", 0.214, 0.0149, 0.5906], ["O", 0.9304, 0.2402, 0.7031], ["O", 0.8025, 0.9499, 0.9516], ["O", 0.3691, 0.9283, 0.8028], ["Y", 0.7359, 0.27, 0.9101], ["O", 0.9524, 0.2104, 0.9464], ["Zr", 0.5212, 0.3332, 0.8347]]}, "definitions": "The barrier for holes is the channel's valence edge less the insulator's, and that for electrons is the insulator's conduction edge less the channel's. By our own rule, the glass's valence edge passes over one filled level for every 20 anions, which in oxides usually puts it 0.2 to 0.7 eV under the highest, and with nitrogen can put it further. Its conduction edge passes over up to as many empty levels that are spread over fewer than ten atoms.", "run_times": ["r²SCAN and HSE06 on the channel's crystal in our DFT code (8 atoms): 44 s on 16 vCPUs (Intel Xeon).", "melt, quench and vibrations of the glass with PET-MAD, 6 runs (99 atoms): 1,968 to 2,516 s each on 4 vCPUs (AMD EPYC).", "r²SCAN relaxation of the glass in our DFT code, 6 runs (99 atoms): 97 to 996 s each on 16 vCPUs (AMD EPYC, Intel Xeon).", "levels of the glass in our DFT code, once with HSE06 and twice with dielectric-dependent PBE0, 6 runs (99 atoms): 216 to 471 s each on 16 vCPUs (AMD EPYC, Intel Xeon).", "melt and quench of the insulator on the channel with PET-MAD, 10 runs (225 atoms): 667 to 1,393 s each on 16 vCPUs (AMD EPYC, Intel Xeon).", "r²SCAN relaxation of the stack in our DFT code, 10 runs (225 atoms): 245 to 589 s each on 16 vCPUs (AMD EPYC, Intel Xeon)."]}